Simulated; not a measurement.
{"material": "amorphous SiO₂/largely crystalline HfO₂ with an oxide layer of 75% Yb and 25% In", "family": "dipole layers between amorphous silica and largely crystalline hafnia", "design": {"dopant": "Yb", "codopant": "In", "share": 25}, "added_cations_1e14_per_cm2": {"In": 1.81, "Yb": 5.44}, "method": "Learned potentials made this structure. NEP89 quenched the two films, and PET-MAD relaxed them, and then, with every mass set to 25 u, melted the middle of the stack at 5000 K, held it at 3200 K for 4.5 ps, cooled it to 1400 K in 9 ps and then to 100 K, and relaxed it. r²SCAN in VASP at 420 eV (PAW, Γ point, dipole correction) then relaxed it for up to 12 steps, towards 0.12 eV/Å. Atoms tagged 0 stayed where the potentials put them, and those tagged 2 moved as one body. A threshold shift is the vacuum step of a blank, which is the same stack with a layer of HfO₂, less this stack's. The learned potential is poor for open 4f shells, so it melted Lu in place of Yb, and only the DFT relaxation tells the two apart. There Yb is trivalent, with its 4f electrons held in the core, so their levels are left out of the gap. Our DFT code has no PAW file of Eu, Gd or Yb with 4f in the core, so VASP calculated these cells. The undoped ones are our DFT code's.", "check_against_measurements": "This method missed its check: for six elements, differences between mean shifts were 0.32 V off, where 0.25 was allowed and predicting no change gives 0.44. That supports a large change's direction, and not its size. The other quantities are unchecked. No measured shift was compared for In. No measured shift was compared for Yb.", "limits": "There is no silicon channel, gate metal or fixed charge, and the layer was put at the interface by hand. The potentials have no explicit long-range electrostatics. PET-MAD's energies favour large dipoles more than r²SCAN's do, so it probably exaggerates differences between layers. The slab's free faces can set its gap. The melt's height is fixed by an assumed volume for each oxide, which the added thickness mostly repeats.", "note": "This is one small glass. Its step scatters from glass to glass by 0.6 to 1.2 V, depending on the layer, so only the mean of many is a prediction. A state's shares are of its weight inside VASP's PAW spheres, and another division would give other shares.", "zero_of_the_shifts": "The blank only adds HfO₂ to HfO₂, which should shift nothing, yet its vacuum step lies 0.26 ± 0.05 V from that of the stack with no layer, for an unknown cause. So the zero of these shifts is unsure by about that much, and those from the blank were mostly more negative than the measured ones. This layer's mean shift is negative from the blank and positive from the stack with no layer, so the calculation doesn't show which way it moves a threshold.", "threshold_shift_of_all_cells_V": {"mean": -0.165, "standard_error": 0.072, "cells": 125, "mean_from_the_stack_with_no_layer": 0.103}, "r2SCAN": {"vacuum_step_hafnia_less_silica_eV": -1.698, "slab_gap_eV": 3.988, "highest_filled_state_shares": {"O": 0.93, "Si": 0.0, "Hf": 0.02, "Yb": 0.05, "In": 0.0}, "lowest_empty_state_shares": {"O": 0.15, "Si": 0.0, "Hf": 0.81, "Yb": 0.02, "In": 0.03}, "threshold_shift_V": 0.018, "largest_force_left_eV_per_angstrom": 0.171, "dopants": {"In": {"effective_coordination_number": 4.66, "oxygen_bond_angstrom": 2.136, "share_of_its_oxygens_on_Si": 0.3, "share_of_its_oxygens_on_Hf": 0.7}, "Yb": {"effective_coordination_number": 5.42, "oxygen_bond_angstrom": 2.21, "share_of_its_oxygens_on_Si": 0.21, "share_of_its_oxygens_on_Hf": 0.79}}, "Si_O_Si_bridges": 42, "oxygens_on_one_Si": 12, "O_O_bonds": 0}, "structure_from_the_learned_potentials": {"cell_angstrom": [10.5, 10.5, 29.0], "elements": "O O Si O O Si O Si Si O O O Si O O O O O O O O O O Si O O O O O Si Si O Si Si O O O O Si O O O O Si Si O Si Si Si O O Si Si O Si O O O Si O O O Si O Si O O Si O O O Si O O Hf O O O Hf O Hf O O O O O O Hf O O Hf O O O O O Hf O Hf O Hf O Hf O Hf Hf O Hf Hf Hf O Hf O O Hf O O Hf O Hf O Hf O O O O O O O O Hf Hf O Hf O O O O Hf O Hf O O O O Yb O Yb O Yb Yb In O Yb Yb O O O O O O In O O", "tags": "10111001000001111011110001100110010111100010001010000010110100100001101012122121121112211211112112221122221222212121212211221221111211122221121211111111111111111111", "positions_angstrom": [[6.454, 7.016, 10.83], [4.267, 9.809, 8.693], [2.404, 0.864, 11.241], [3.428, 1.02, 12.449], [7.846, 2.692, 14.299], [1.011, 0.326, 6.645], [6.202, 9.382, 6.772], [8.802, 9.464, 12.804], [4.406, 6.244, 7.114], [1.91, 1.123, 5.544], [3.037, 5.492, 7.505], [6.726, 3.792, 5.084], [10.164, 8.204, 6.533], [1.214, 6.656, 9.801], [10.393, 9.838, 12.901], [3.328, 3.527, 14.418], [8.973, 3.865, 11.074], [7.624, 4.59, 7.503], [8.891, 7.413, 16.322], [7.88, 0.18, 13.348], [0.991, 1.544, 11.487], [3.048, 1.416, 9.795], [8.337, 10.475, 7.763], [10.288, 6.881, 9.074], [7.386, 8.302, 8.811], [2.01, 4.217, 9.336], [8.194, 9.03, 11.354], [5.408, 3.419, 7.366], [9.9, 5.67, 8.068], [1.097, 9.633, 14.028], [3.711, 8.059, 13.756], [10.489, 1.35, 7.351], [3.357, 1.663, 6.071], [2.34, 5.594, 10.276], [8.288, 2.269, 6.431], [1.93, 5.068, 11.767], [2.157, 8.513, 13.458], [0.264, 3.794, 13.524], [7.749, 7.837, 10.326], [9.252, 4.658, 5.581], [2.946, 2.609, 7.352], [0.332, 9.541, 5.92], [2.275, 9.816, 10.576], [2.288, 4.052, 7.68], [7.985, 3.82, 6.112], [8.599, 2.178, 9.067], [7.869, 2.931, 10.394], [4.647, 9.438, 7.151], [2.856, 10.417, 9.169], [0.233, 6.815, 5.898], [1.908, 10.267, 7.87], [6.268, 4.406, 8.356], [8.918, 1.454, 7.669], [4.84, 5.424, 5.748], [9.724, 7.66, 14.927], [10.433, 8.205, 8.147], [10.422, 6.255, 14.508], [6.588, 3.762, 9.781], [7.622, 9.087, 7.426], [9.113, 6.951, 10.182], [4.16, 0.255, 6.298], [5.475, 5.844, 8.323], [7.124, 1.621, 13.228], [4.175, 7.852, 6.904], [10.364, 5.351, 6.536], [8.543, 8.26, 6.373], [1.026, 4.237, 6.679], [5.024, 6.521, 11.457], [5.222, 5.163, 12.284], [4.233, 2.712, 5.154], [7.246, 2.039, 11.641], [5.255, 3.833, 5.77], [8.257, 6.235, 18.493], [6.687, 0.706, 23.855], [6.921, 2.427, 19.769], [6.69, 4.206, 23.865], [1.436, 0.704, 23.856], [5.736, 2.32, 18.104], [2.731, 9.447, 23.487], [3.102, 9.484, 18.134], [6.845, 5.769, 19.85], [9.457, 2.454, 22.096], [5.596, 9.722, 18.223], [1.828, 0.453, 14.561], [2.777, 0.662, 19.982], [9.128, 7.706, 23.908], [6.735, 5.953, 21.904], [4.142, 0.759, 18.392], [5.55, 4.164, 20.184], [6.732, 9.456, 21.898], [1.628, 6.074, 19.73], [0.619, 4.219, 20.173], [2.81, 7.742, 20.016], [5.857, 7.684, 20.158], [6.736, 2.463, 21.902], [5.868, 7.748, 16.502], [9.535, 4.181, 18.361], [1.484, 5.95, 21.904], [2.734, 2.45, 23.489], [6.688, 7.707, 23.857], [6.778, 9.629, 19.811], [8.185, 4.136, 19.926], [7.983, 9.453, 23.482], [4.204, 9.449, 22.096], [0.07, 0.704, 22.382], [7.984, 2.452, 23.486], [4.496, 7.765, 12.363], [7.984, 5.953, 23.489], [2.732, 5.948, 23.491], [0.069, 7.703, 22.383], [3.877, 7.7, 23.914], [7.078, 2.518, 16.36], [3.882, 4.198, 23.916], [8.214, 2.465, 18.048], [5.318, 7.7, 22.386], [0.212, 7.646, 20.152], [4.206, 5.951, 22.103], [7.087, 6.201, 16.534], [1.436, 7.7, 23.859], [0.073, 4.204, 22.386], [3.124, 5.734, 18.468], [1.741, 9.443, 19.684], [9.128, 0.701, 23.907], [9.455, 9.454, 22.09], [8.018, 0.76, 19.998], [3.876, 0.695, 23.909], [1.486, 2.46, 21.902], [5.478, 0.803, 20.238], [0.312, 5.895, 18.14], [0.272, 0.666, 20.201], [3.615, 1.449, 14.376], [5.323, 4.203, 22.39], [0.299, 8.833, 15.242], [1.513, 2.304, 19.756], [0.191, 2.491, 18.235], [4.209, 2.453, 22.102], [1.482, 9.451, 21.9], [9.132, 4.201, 23.909], [5.318, 0.701, 22.384], [8.332, 9.03, 18.749], [9.75, 7.722, 18.248], [1.439, 4.203, 23.864], [5.778, 5.848, 18.173], [9.456, 5.953, 22.1], [8.65, 8.183, 13.817], [4.369, 7.701, 18.387], [7.112, 5.74, 14.596], [1.841, 5.146, 13.891], [4.307, 0.938, 16.313], [9.442, 0.58, 18.439], [8.936, 4.558, 14.288], [5.796, 9.789, 15.962], [3.048, 2.635, 18.505], [4.453, 4.139, 18.022], [0.451, 3.462, 11.469], [0.364, 9.404, 18.144], [7.371, 0.575, 16.317], [3.571, 6.547, 14.476], [5.663, 1.585, 13.936], [8.6, 4.353, 16.464], [3.821, 6.228, 10.337], [5.075, 4.911, 14.271], [4.404, 9.298, 14.523], [5.708, 4.18, 16.18]]}, "structure_after_r2SCAN": {"cell_angstrom": [10.5, 10.5, 29.0], "elements": "O O Si O O Si O Si Si O O O Si O O O O O O O O O O Si O O O O O Si Si O Si Si O O O O Si O O O O Si Si O Si Si Si O O Si Si O Si O O O Si O O O Si O Si O O Si O O O Si O O Hf O O O Hf O Hf O O O O O O Hf O O Hf O O O O O Hf O Hf O Hf O Hf O Hf Hf O Hf Hf Hf O Hf O O Hf O O Hf O Hf O Hf O O O O O O O O Hf Hf O Hf O O O O Hf O Hf O O O O Yb O Yb O Yb Yb In O Yb Yb O O O O O O In O O", "tags": "10111001000001111011110001100110010111100010001010000010110100100001101012122121121112211211112112221122221222212121212211221221111211122221121211111111111111111111", "positions_angstrom": [[6.452, 6.86, 10.764], [4.267, 9.809, 8.693], [2.358, 0.8, 11.206], [3.418, 0.938, 12.375], [7.766, 2.471, 14.06], [1.011, 0.326, 6.645], [6.202, 9.382, 6.772], [8.687, 9.339, 12.673], [4.406, 6.244, 7.114], [1.91, 1.123, 5.544], [3.037, 5.492, 7.505], [6.726, 3.792, 5.084], [10.164, 8.204, 6.533], [1.199, 6.642, 9.801], [10.262, 9.739, 12.765], [3.172, 3.364, 14.383], [8.783, 3.707, 11.293], [7.624, 4.59, 7.503], [8.728, 7.164, 16.026], [7.688, -0.035, 13.265], [0.935, 1.46, 11.436], [3.005, 1.393, 9.78], [8.337, 10.475, 7.763], [10.288, 6.881, 9.074], [7.386, 8.302, 8.811], [1.941, 4.186, 9.314], [8.094, 9.006, 11.212], [5.408, 3.419, 7.366], [9.9, 5.67, 8.068], [0.984, 9.447, 13.845], [3.595, 7.901, 13.591], [10.489, 1.35, 7.351], [3.357, 1.663, 6.071], [2.295, 5.552, 10.26], [8.288, 2.269, 6.431], [1.866, 4.982, 11.718], [2.063, 8.378, 13.218], [0.202, 3.595, 13.306], [7.707, 7.747, 10.278], [9.252, 4.658, 5.581], [2.946, 2.609, 7.352], [0.332, 9.541, 5.92], [2.249, 9.762, 10.538], [2.288, 4.052, 7.68], [7.985, 3.82, 6.112], [8.599, 2.178, 9.067], [7.763, 2.816, 10.402], [4.647, 9.438, 7.151], [2.851, 10.391, 9.158], [0.233, 6.815, 5.898], [1.908, 10.267, 7.87], [6.268, 4.406, 8.356], [8.918, 1.454, 7.669], [4.84, 5.424, 5.748], [9.59, 7.419, 14.664], [10.433, 8.205, 8.147], [10.248, 6.015, 14.215], [6.568, 3.729, 9.769], [7.622, 9.087, 7.426], [9.098, 6.892, 10.173], [4.16, 0.255, 6.298], [5.475, 5.844, 8.323], [6.961, 1.402, 13.086], [4.175, 7.852, 6.904], [10.364, 5.351, 6.536], [8.543, 8.26, 6.373], [1.026, 4.237, 6.679], [4.994, 6.377, 11.333], [5.119, 4.949, 12.054], [4.233, 2.712, 5.154], [7.064, 1.801, 11.492], [5.255, 3.833, 5.77], [8.05, 5.965, 18.168], [6.445, 0.447, 23.47], [6.712, 2.193, 19.418], [6.448, 3.947, 23.48], [1.193, 0.445, 23.47], [5.55, 2.086, 17.77], [2.489, 9.188, 23.101], [2.869, 9.259, 17.811], [6.594, 5.513, 19.481], [9.215, 2.195, 21.711], [5.356, 9.456, 17.893], [1.683, 0.274, 14.413], [2.506, 0.407, 19.652], [8.886, 7.447, 23.522], [6.493, 5.694, 21.518], [3.919, 0.507, 18.134], [5.305, 3.914, 19.822], [6.49, 9.197, 21.513], [1.4, 5.81, 19.358], [0.358, 3.958, 19.805], [2.549, 7.481, 19.607], [5.595, 7.426, 19.797], [6.494, 2.203, 21.516], [5.778, 7.512, 16.171], [9.312, 3.941, 18.028], [1.241, 5.691, 21.518], [2.492, 2.191, 23.104], [6.445, 7.448, 23.471], [6.546, 9.369, 19.452], [7.934, 3.904, 19.592], [7.741, 9.194, 23.096], [3.961, 9.19, 21.711], [-0.173, 0.445, 21.996], [7.742, 2.193, 23.1], [4.484, 7.596, 12.267], [7.742, 5.694, 23.103], [2.49, 5.689, 23.106], [-0.173, 7.444, 21.997], [3.635, 7.441, 23.528], [6.951, 2.334, 16.044], [3.64, 3.939, 23.53], [8.023, 2.28, 17.758], [5.076, 7.441, 22.0], [-0.023, 7.381, 19.81], [3.964, 5.691, 21.717], [6.944, 5.944, 16.214], [1.193, 7.441, 23.473], [-0.17, 3.944, 22.001], [2.896, 5.446, 18.117], [1.482, 9.194, 19.31], [8.886, 0.441, 23.522], [9.213, 9.195, 21.705], [7.758, 0.499, 19.58], [3.634, 0.436, 23.524], [1.244, 2.201, 21.517], [5.234, 0.542, 19.888], [0.099, 5.656, 17.79], [0.009, 0.416, 19.82], [3.44, 1.296, 14.303], [5.081, 3.943, 22.004], [0.2, 8.554, 14.998], [1.252, 2.037, 19.381], [-0.024, 2.25, 17.846], [3.966, 2.194, 21.717], [1.24, 9.192, 21.514], [8.889, 3.942, 23.524], [5.075, 0.441, 21.998], [8.086, 8.732, 18.43], [9.52, 7.465, 17.942], [1.197, 3.944, 23.479], [5.553, 5.601, 17.804], [9.214, 5.694, 21.714], [8.54, 7.984, 13.566], [4.127, 7.443, 18.026], [6.977, 5.529, 14.271], [1.68, 4.955, 13.838], [4.135, 0.725, 16.104], [9.154, 0.319, 17.994], [8.761, 4.338, 13.756], [5.744, 9.581, 15.724], [2.843, 2.382, 18.214], [4.245, 3.869, 17.649], [0.389, 3.364, 11.254], [0.109, 9.136, 17.788], [7.334, 0.362, 16.166], [3.416, 6.386, 14.298], [5.561, 1.434, 13.92], [8.413, 4.109, 16.124], [3.771, 6.173, 10.227], [4.922, 4.728, 14.034], [4.256, 9.143, 14.373], [5.606, 3.948, 15.874]]}, "run_times": ["melt and quench of 2 cells with the learned potential PET-MAD, 64 runs (164 atoms): 4,088 to 6,541 s each on 4 vCPUs (AMD EPYC).", "r²SCAN relaxation in VASP, 127 runs (164 atoms): 902 to 9,894 s each on 16 vCPUs (AMD EPYC, Intel Xeon).", "HSE06 single point in VASP, 4 runs (164 atoms): 1,234 to 2,274 s each on 16 vCPUs (AMD EPYC).", "r²SCAN relaxation in VASP, with no result as it passed its time limit: 24,004 s on 16 vCPUs (AMD EPYC)."]}